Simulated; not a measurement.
{"what": "The passage of one Hf atom through monolayer 1H-TaS₂ with two S vacancies, one in each face and as close as they can be.", "series": ["Metals through monolayer 1H-TaS₂ with two S vacancies, one in each face and as close as they can be (the metal changes)", "Hf through openings in monolayer 1H-TaS₂ (the opening changes)", "Hf through sheets with two chalcogen vacancies, one in each face and as close as they can be (the sheet changes)"], "method": "Plane-wave PAW DFT in our DFT code, with a smooth cutoff about 330 eV, Gaussian smearing of 0.1 eV, a dipole correction and a search for lower electronic states at each minimum and top. Structures, and every value that names no other method, are from rev-vdW-DF2 on a shifted 2×2 k-mesh, at its own lattice constant. The values of r²SCAN+rVV10, RPBE are single points at those structures, and not their own minima or saddles. RPBE has no dispersion. In our tests r²SCAN+rVV10 made cells of this sheet magnetic with no guest, which is probably false and makes that method's values noisy. Each value under energies includes the change that rev-vdW-DF2 gave on a shifted 4×4 k-mesh. The periodic cell is neutral, with one guest, and the sheet free-standing, with no substrate, metal film or field. Energies are static, with no zero-point or thermal terms, and with collinear spin and no spin–orbit coupling.", "search": "The learned potential PET-MAD-S 1.6 proposed the structures: it dropped the atom on up to ten spots of each face (or of one, where they're alike) and put it at 16 random places in the sheet, all within 2.5 Å of the defect's middle, and relaxed 10 ways through, of which 2 had their minima relaxed in DFT. The minima and tops given here were then relaxed in rev-vdW-DF2, with every atom free and the cell fixed, the tops by a climbing elastic band. The atom was also dropped into the widest channel in rev-vdW-DF2 itself. The path is the lowest over all those hops, which may be joined through copies by symmetry. Hops that looked far lower than the highest weren't climbed. No path was tried on which the atom stays behind in place of one of the sheet's, so a lower route may exist.", "lab_check": "The barriers are unchecked, as we found no measured one for a metal's passage through a known opening. Against related measurements, mostly on supported sheets or bulk crystals, r²SCAN+rVV10 missed two of our marks. Taking a top under the free atom's energy plus 0.3 eV as passable, it gave 4 of 5 reported outcomes (3 of them inferred with DFT's help), but not the only one that was blocked, Au at bilayer silica. For K on graphene it gave a binding 46% (0.46 eV) stronger, and a height just over 7% lower, than those on graphite, against marks of 25% and 7%. It met our marks on 6 bond lengths in graphene's holes (1.2% off on average; 4 are EXAFS fits of N-doped carbon powders) and on adatoms' sites and magnetism (5 of 6 right, but not Co's site).", "known_errors": "The search can miss a lower path or minimum. A second one, with other random starts and twice the effort, moved 5 of 58 random cases' barriers by over 0.1 eV: one down by 0.4 eV (53%), and four up by 8 to 14%. Another learned potential led DFT to a barrier over 0.1 eV lower in 2 of 27 (by 4 to 5%), and to such a deeper minimum in 1 of 28 (by 7% of its binding). Cells about twice as large moved 10 barriers by 0.05 eV on average (1.5% of their mean, but 45% of the smallest), and their binding energies by up to 7%, though the cases that depend most on the k-mesh weren't among them. In 4 cases VASP, on the same structures, differed by up to 0.02 eV in the barrier (at most 8%) and up to 0.13 eV in the binding energy (29% of that one).", "definitions": "A minimum counts if the guest has pulled none of the sheet's atoms from its place and lies within 3.3 Å of the defect's axis, or else only where no other was found. A landing is the lowest such one that an atom dropped from that side relaxed into, which can lie within the sheet, or at which the proposed paths stopped at over 2.1 Å from the middle on that side, if the way from there has the same top. A barrier is the path's top over that landing, so it leaves out the energy to get away again afterwards. The binding energy is the free atom's and the empty sheet's, less that of the deepest minimum that counts, which needn't lie on the path. A height is over the sheet's middle plane, as that lies about the atom. The solid metal is hcp Hf.", "empty_sheet": {"cell": "Ta16S30", "unstrained_lattice_constant_A": 3.325, "faces_are_alike": true, "widest_straight_channel_radius_to_the_nuclei_A": 1.89, "cell_moment_muB": {"rev-vdW-DF2": 0.0, "r²SCAN+rVV10": 0.42, "RPBE": 0.0}, "work_function_of_the_upper_face_eV": 5.96, "about": "This is the lowest form that was found from starts near the plain cut. One whose atoms have hopped to other sites could be lower.", "largest_move_as_the_opening_relaxed_A": 0.08}, "free_atom_moment_muB": {"rev-vdW-DF2": 2.0, "r²SCAN+rVV10": 2.0, "RPBE": 2.0}, "energies": {"barrier_from_above_eV": {"rev-vdW-DF2": 2.22, "r²SCAN+rVV10": 2.21, "RPBE": 2.41}, "binding_energy_eV": {"rev-vdW-DF2": 7.05, "r²SCAN+rVV10": 7.17, "RPBE": 6.24}, "top_over_the_free_atom_eV": {"rev-vdW-DF2": -4.82, "r²SCAN+rVV10": -4.96, "RPBE": -3.83}, "deepest_minimum_over_the_solid_metal_eV": {"rev-vdW-DF2": -0.57}, "top_over_the_solid_metal_eV": {"rev-vdW-DF2": 1.66}, "deepest_minimum_over_an_adatom_on_the_perfect_sheet_eV": {"rev-vdW-DF2": 0.1, "r²SCAN+rVV10": -0.15, "RPBE": 0.05}, "top_over_an_adatom_on_the_perfect_sheet_eV": {"rev-vdW-DF2": 2.33, "r²SCAN+rVV10": 2.06, "RPBE": 2.46}}, "agreement": {"barrier_from_above": "The 3 functionals span 0.20 eV (9% of rev-vdW-DF2's value), and agree on the sign.", "binding_energy": "The 3 functionals span 0.93 eV (13% of rev-vdW-DF2's value), and agree on the sign.", "top_over_the_free_atom": "The 3 functionals span 1.13 eV (23% of rev-vdW-DF2's value), and agree on the sign."}, "rates": {"about": "log₁₀ of the passages a second of an atom at the upper landing, by Arrhenius's law with an assumed, and not calculated, attempt frequency of 10¹³ per second. It leaves out getting away on the far side, and the atom's leaving by easier ways.", "at_100_C": {"rev-vdW-DF2": -17.0, "r²SCAN+rVV10": -16.8, "RPBE": -19.5, "spread_in_decades": 2.7}, "at_400_C": {"rev-vdW-DF2": -3.6, "r²SCAN+rVV10": -3.5, "RPBE": -5.0, "spread_in_decades": 1.5}}, "landing_from_above": {"height_A": 2.2, "nearest_neighbours_A": {"S": [2.41, 2.42], "Ta": [2.78, 2.79, 3.35]}, "guest_hirshfeld_moment_muB": 0.0, "guest_bader_charge_e": 1.13, "largest_move_of_a_sheet_atom_A": 0.18, "cell_moment_muB": {"rev-vdW-DF2": 0.0, "r²SCAN+rVV10": 2.02, "RPBE": 1.03}, "work_function_of_the_upper_face_eV": 5.25}, "top_of_the_path": {"height_A": -0.53, "nearest_neighbours_A": {"S": [2.48, 2.5, 2.54, 2.62], "Ta": [2.77, 2.78, 2.98, 3.26]}, "guest_hirshfeld_moment_muB": 0.0, "guest_bader_charge_e": 1.42, "sheet_bonds_opened": ["S–Ta from 2.52 to 4.82 Å"], "sheet_bonds_made": ["S–Ta from 4.12 to 2.68 Å", "S–Ta from 4.17 to 2.44 Å"], "largest_move_of_a_sheet_atom_A": 1.72, "cell_moment_muB": {"rev-vdW-DF2": 0.0, "r²SCAN+rVV10": 0.36, "RPBE": 0.0}, "work_function_of_the_upper_face_eV": 5.59, "energy_of_bending_the_sheet_alone_eV": 3.18}, "path": {"about": "From above to below, in rev-vdW-DF2, without the finer mesh. Energies count from the landing from above, and the images' include the smearing's entropy.", "steps": [{"minimum_eV": 0.0, "height_A": 2.2, "nearest_neighbours_A": {"S": [2.41, 2.42], "Ta": [2.78, 2.79, 3.35]}}, {"hop": "climbed", "top_eV": 1.86, "images_height_A": [2.2, 2.04, 1.82, 1.73, 1.44, 1.11, 1.02], "images_eV": [0.0, 0.32, 0.57, 1.41, 1.88, 1.33, 1.1], "images_cell_moment_muB": [0, 0, 0, 0, 0, 0, 0]}, {"minimum_eV": 1.09, "height_A": 1.02, "nearest_neighbours_A": {"S": [2.41, 2.46, 2.59], "Ta": [3.0, 3.08, 3.21, 3.35, 3.64]}}, {"hop": "climbed", "top_eV": 1.47, "images_height_A": [1.02, 0.98, 0.86, 0.69, 0.74], "images_eV": [1.1, 1.2, 1.5, 1.06, 0.84], "images_cell_moment_muB": [0, 0, 0, 0, 0]}, {"minimum_eV": 0.82, "height_A": 0.74, "nearest_neighbours_A": {"S": [2.42, 2.46, 2.61, 2.63], "Ta": [2.93, 3.1, 3.22, 3.48, 3.53]}}, {"hop": "climbed", "top_eV": 2.2, "images_height_A": [0.74, 0.09, -0.53, -1.5, -1.32, -1.93, -2.19, -1.87, -2.2], "images_eV": [0.84, 2.05, 2.24, 1.57, 1.77, 1.59, 0.17, 0.44, 0.0], "images_cell_moment_muB": [0, 0, 0, 0, 0, 0, 0, 0, 0], "its_dips_relaxed": [{"minimum_eV": 1.53, "height_A": -1.5, "nearest_neighbours_A": {"S": [2.46, 2.49, 2.51, 2.6], "Ta": [2.8, 2.98, 3.29, 3.54]}}, {"minimum_eV": 0.0, "height_A": -2.2, "nearest_neighbours_A": {"S": [2.41, 2.42], "Ta": [2.78, 2.79, 3.35]}}]}, {"minimum_eV": 0.0, "height_A": -2.2, "nearest_neighbours_A": {"S": [2.41, 2.42], "Ta": [2.78, 2.79, 3.35]}}], "crosses_this_far_from_the_axis_A": 1.3, "higher_paths_tops_eV": [2.4]}, "structures": {"about": "Cartesian positions in Å, from rev-vdW-DF2, of the guest and of 24 of the sheet's atoms about its way.", "cell": [[13.302, 0.0, 0.0], [-6.651, 11.52, 0.0], [0.0, 0.0, 17.0]], "empty": ["Ta -1.70 0.98 0.00", "S -1.63 2.81 1.59", "S -1.63 2.81 -1.59", "Ta 1.66 -4.81 0.00", "Ta 0.00 -1.87 0.00", "S 1.60 -2.83 1.56", "S 1.60 -2.83 -1.56", "Ta 1.62 0.94 0.00", "S 3.25 0.03 1.56", "S 3.25 0.03 -1.56", "Ta -0.02 3.83 0.00", "S 1.65 2.81 1.55", "S 1.65 2.81 -1.55", "Ta 3.28 -1.90 0.00", "S 4.97 -2.87 1.54", "S 4.97 -2.87 -1.54", "Ta 4.99 0.97 0.00", "Ta 3.32 3.88 0.00", "S -3.25 0.01 1.59", "S -3.25 0.01 -1.59", "Ta -1.70 -4.82 0.00", "Ta -3.33 -1.90 0.00", "S -1.61 -2.83 1.55", "S -1.61 -2.83 -1.55"], "landing_from_above": ["Hf -1.10 -0.61 2.20", "Ta -1.55 0.92 -0.07", "S -1.59 2.78 1.57", "S -1.65 2.85 -1.59", "Ta 1.67 -4.77 0.01", "Ta 0.03 -1.79 -0.06", "S 1.61 -2.77 1.57", "S 1.63 -2.85 -1.59", "Ta 1.57 0.90 -0.05", "S 3.24 0.02 1.52", "S 3.27 0.03 -1.58", "Ta 0.01 3.79 -0.02", "S 1.64 2.79 1.53", "S 1.65 2.81 -1.58", "Ta 3.28 -1.89 -0.02", "S 4.98 -2.86 1.54", "S 5.00 -2.88 -1.54", "Ta 5.01 0.98 -0.01", "Ta 3.33 3.85 -0.01", "S -3.33 0.08 1.62", "S -3.27 0.00 -1.53", "Ta -1.69 -4.83 -0.01", "Ta -3.30 -1.92 0.05", "S -1.59 -2.91 1.64", "S -1.63 -2.82 -1.53"], "top_of_the_path": ["Hf 0.88 -0.87 -0.73", "Ta -1.79 0.97 -0.33", "S -1.60 2.69 1.44", "S -1.60 2.92 -1.69", "Ta 1.88 -4.88 0.09", "Ta -0.46 -3.30 -0.86", "S 1.20 -2.62 1.02", "S 1.82 -3.05 -1.85", "Ta 1.98 1.46 0.32", "S 3.15 -0.21 1.59", "S 3.15 -0.05 -1.51", "Ta -0.02 3.90 0.02", "S 1.55 3.06 1.91", "S 1.74 2.99 -1.49", "Ta 3.49 -2.12 -0.07", "S 5.04 -2.94 1.56", "S 5.08 -2.93 -1.66", "Ta 4.92 0.97 0.07", "Ta 3.40 3.85 0.23", "S -3.19 -0.02 1.37", "S -3.68 0.22 -1.80", "Ta -1.59 -5.28 0.76", "Ta -3.43 -1.78 -0.34", "S -1.77 -2.94 1.13", "S -1.33 -1.22 -1.81"]}, "run_times": ["relaxation with rev-vdW-DF2 in our DFT code (3 atoms): 9 s on 8 vCPUs (AMD EPYC).", "starting structures, relaxed by the learned potential PET-MAD-S 1.6 (46 atoms): 27 s on 4 vCPUs (AMD EPYC).", "rev-vdW-DF2 relaxations in our DFT code, with searches for lower electronic states, 30 runs (46 to 47 atoms): 79 to 477 s each on 16 vCPUs (AMD EPYC, Intel Xeon).", "a search for resting places and paths, by the learned potential PET-MAD-S 1.6 (47 atoms): 1,091 s on 8 vCPUs (AMD EPYC).", "rev-vdW-DF2 climbing elastic band in our DFT code, with a search for lower electronic states at its top, 5 runs (47 atoms): 311 to 761 s each on 16 vCPUs (AMD EPYC).", "single points in our DFT code, with searches for lower electronic states, by rev-vdW-DF2, r²SCAN+rVV10, RPBE, 4 runs (1 to 47 atoms): 48 to 1,118 s each on 16 vCPUs (AMD EPYC).", "single points in our DFT code, with searches for lower electronic states, by rev-vdW-DF2 (46 atoms): 107 s on 16 vCPUs (AMD EPYC).", "rev-vdW-DF2 relaxation of the solid metal in our DFT code (2 atoms): 20 s on 8 vCPUs (Intel Xeon)."]}